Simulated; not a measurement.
{"formula": "Y3CuO6", "space_group": "P-1", "property": "point defect", "of": {"defect": "interstitial O"}, "method": {"name": "DD-RSH-CAM supercell at one k-point, with the atoms held where r²SCAN left them after a search in PBEsol, and corrected for its size", "program": "VASP 6.6.1, with our DFT code for the band gap and the permittivities, and pydefect 0.10.1 for the correction", "known_error": "This sort of defect wasn't checked systematically, but donors' levels deeper than 0.1 eV were 0.4 eV from measured ones on average, and anion vacancies' 0.2 eV."}, "notes": ["Charges from 0 to −2 were calculated, in a supercell of 60 atoms whose images lie 9.9 Å apart. There, at one mean-value k-point, away from Γ, VASP relaxed nine defect structures with PBEsol, and then, with r²SCAN, the best at each charge that the defect held. A relaxation stops, often at its first step in the second functional, once it is predicted to gain under 4 meV more in the first or 8 meV in the second, and that gain is counted. One that runs out of steps may have up to 50 meV left. The size correction (after Kumagai and Oba) uses a static permittivity of 12 to 21 by axis.", "Each charge's spin was chosen at a k-point that splits degenerate levels, and in PBEsol unless another came close there, so a higher one may be the true one. Only its likeliest places were calculated, so a lower one may have been missed. Only the nearest neighbours are listed, so longer bonds may be left out.", "The remaining notes are on the crystal's structure and ground state.", "In our tests on oxides and fluorides of Cu or Ag that is beyond divalent, the gap in r²SCAN was typically 45 to 65% narrower than HSE06's, which may itself be too wide."], "caution": "Some of these results are doubtful; see the notes after them.", "values": {"host_band_gap_eV": 3.57, "stable_charges": null, "transition_levels": [{"charges": "0/-1", "above_valence_band_eV": null, "below_conduction_band_eV": null}, {"charges": "-1/-2", "above_valence_band_eV": null, "below_conduction_band_eV": null}]}, "structure": {"cell": {"a": 3.579, "b": 5.394, "c": 6.826, "alpha": 91.11, "beta": 102.29, "gamma": 91.53}, "sites": [["Y", "1a", 0, 0, 0], ["Y", "2i", 0.3908, 0.468, 0.73], ["Cu", "1b", 0, 0, 0.5], ["O", "2i", 0.1236, 0.8049, 0.302], ["O", "2i", 0.1499, 0.2904, 0.388], ["O", "2i", 0.4798, 0.7428, 0.9788]], "relaxed_in": "r²SCAN", "starting_structure": "a calculated one from the Open Quantum Materials Database"}, "ground_state": {"method": "r²SCAN", "program": "our DFT code", "energy_above_hull_meV_per_atom": 20, "magnetic_order": "none"}, "notes_on_the_results": {"notes": ["VASP then ran DD-RSH-CAM on three of the defect's structures and on the perfect cell, with the atoms held. Those are the states that were stable in r²SCAN or might become so, and the hybrid hasn't tested any other charge. The valence-band top is the perfect cell's highest level, moved by r²SCAN's step from its k-point to the true top, and the gap of 3.6 eV is DD-RSH-CAM's by our DFT code. DD-RSH-CAM's share of exact exchange falls from 100% at short range to 19% at long range, which is the inverse of the crystal's electronic permittivity, and is half way between at 0.3 Å. In our tests DD-RSH-CAM gives Cu₂O its measured gap, but makes those of CuCl, CuBr and CuI 0.5 to 0.8 eV too wide.", "As the Fermi level rises through the gap, the defect's charge seems to go from 0 to −1, then −2. (0/−1) isn't settled, and came out 2.05 eV above the valence-band top and 1.52 eV below the conduction-band bottom. (−1/−2) isn't settled, and came out 3.41 eV above the valence-band top and 0.16 eV below the conduction-band bottom. No positive state was found to be stable in the gap.", "Counting from the valence-band top, the study from r²SCAN's energies, in HSE06's gap of 2.3 eV, has (0/−1) at 1.77 eV; (−1/−2) at 2.00 eV. That puts (0/−1) 0.49 eV and (−1/−2) 0.26 eV below HSE06's conduction-band bottom.", "At a charge of −2, it has 6 Y at 2.42 to 2.45 Å and 8 O at 2.48 to 2.84 Å. At a charge of −1, with one unpaired electron and 51% of the atoms' spin on one O and six Cu, it has 6 O at 2.30 to 2.62 Å and 6 Y at 2.48 to 2.52 Å. At a charge of 0, it has 1 O at 1.50 Å.", "At a charge of 0, DD-RSH-CAM leaves a force of 1.2 eV/Å, net of any in the perfect cell, on an atom, so that state might gain up to some tenths of an eV by relaxing.", "At a charge of −1 the host's own atoms have taken moments in the hybrid, which the runs without spin lack. That can make it far too stable, so these levels and energies can't be trusted. No run was made at a positive charge, since the search stops where PBEsol shows no level of the defect's own for more holes, so such a state isn't ruled out. That near the conduction-band bottom, and at so high a charge, (−1/−2) may not lie in the gap at all, given the error of the correction for the cell's size. Not every starting structure settled in the search for a distortion that traps a hole at a charge of −2, so a lower state at a charge of −1 may have been missed."]}, "run_times": {"this_property": ["Our DFT code, r²SCAN DFPT permittivity and Born charges with their ground state (10 atoms, 192 k-points, further k-points of its own for the field's response): 23 s on 16 vCPUs (AMD EPYC).", "Our DFT code, RPA@r²SCAN dielectric matrix at one q-point with its ground state (10 atoms, 4 k-points, 1,155 empty bands, 150 eV screening cutoff): 15 s on 16 vCPUs (AMD EPYC).", "Our DFT code, DD-RSH-CAM single point (10 atoms, 128 k-points): 2.1 min on 16 vCPUs (AMD EPYC).", "Our DFT code, DD-RSH-CAM's screened stand-in single point with band energies (10 atoms, 128 k-points, bands at 1 k-point): 2.2 min on 16 vCPUs (AMD EPYC).", "Our DFT code, r²SCAN single point (10 atoms, 84 k-points): 9 s on 4 vCPUs (AMD EPYC).", "Our DFT code, HSE06 single point with band energies (10 atoms, 128 k-points, bands at 1 k-point): 2.6 min on 16 vCPUs (AMD EPYC).", "Our DFT code, r²SCAN single point with band energies (10 atoms, 144 k-points, bands at 4 k-points): 10 s on 4 vCPUs (AMD EPYC).", "Our DFT code, r²SCAN DFPT Γ-point phonons, permittivity and Born charges with their ground state (10 atoms, 192 k-points, further k-points of its own for the field's response): 38 s on 16 vCPUs (Intel Xeon).", "pydefect, finite-size charge corrections, 11 runs: 2 to 3 s each on 4 vCPUs, summing to 27 s.", "Its runs, timed or not, include those on the perfect crystal, and the semilocal search for the defect's structures."]}}